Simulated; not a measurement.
{"material": "amorphous Sn₅₆Mg₂₃Zn₁₆W₅ oxide", "family": "amorphous oxide semiconductors", "design": {"base": "Sn", "second": "Mg", "second_percent": 23, "third": "Zn", "third_percent": 16, "fourth": "W", "fourth_percent": 5}, "nominal_atomic_percent": {"Mg": 8.65, "O": 62.41, "Sn": 21.05, "W": 1.88, "Zn": 6.02}, "method": "One cell of this glass, which learned potentials quenched from the melt and DFT then relaxed. One cell's values scatter about the glass's. Springs kept the hot anions from pairing. So fast a quench leaves more disorder than a real glass has, and the composition may really crystallise or unmix. VASP then calculated the cells in r²SCAN+rVV10 at one k-point, without spin. A learned potential proposes how the ions follow a strain or a field, and directions in which it slides are pinned. That can leave one cell's modulus a fifth too high. The moduli are Voigt's averages, an upper bound. Neighbours are counted within 1.32 times the cation's usual distance to its three nearest anions, and their means are over the cations. The mean bond length averages each kind of bond's median. The formation energy is from the elements' crystals and molecules, with no correction. The electrons' responses are plain r²SCAN's. The spectrum is of independent electrons on a finer mesh, with the empty bands raised by HSE06's shift. Tauc's line is fitted where α is 30,000 to 200,000 per cm, and no gap is given where it ends well below the cells' lowest transitions. The index is at 633 nm, from ε∞ in a finite field, with that spectrum's dispersion.", "check_against_measurements": {"summary": "Against measurements on dense films and bulk glasses of oxides and oxynitrides, this method's mean error, and its root-mean-square error in a change, were: density 1% low and 5% (45 cases); Young's modulus 18% low and 21% (29 cases); index 1% high and 3% (34 cases); dielectric constant κ 3% low and 37% (76 cases); Tauc gap 13% low and 23% (31 cases, and 1 with no value). Over amorphous materials of all sorts, they were 1% high and 2% for 50 bond lengths, and 1% high and 13% for 53 coordination numbers. No formation energy or thermal conductivity was compared.", "properties": {"density": {"bar": "met", "least_change_taken_as_resolved": "12%"}, "Young's modulus": {"bar": "missed, with an error in a change of 21% (23% among films), against a bar of 11% and 64% for predicting no change", "least_change_taken_as_resolved": "26%"}, "refractive index": {"bar": "missed, with an error in a change of 4.1% among films, against a bar of 3.5% and 19% for predicting no change", "least_change_taken_as_resolved": "7%"}, "dielectric constant κ": {"bar": "missed, with an error in a change of 37% (45% among films), against a bar of 15% and 90% for predicting no change", "least_change_taken_as_resolved": "57%"}, "mean bond length": {"bar": "missed, with an error in a change of 2.7% among films, against a bar of 2% and 22% for predicting no change", "least_change_taken_as_resolved": "4%"}, "mean coordination number": {"bar": "missed, with an error in a change of 13% (15% among films), against a bar of 10% and 69% for predicting no change", "least_change_taken_as_resolved": "17%"}}}, "atoms_in_the_cell": {"Mg": 9, "O": 62, "Sn": 22, "W": 1, "Zn": 6}, "density_g_per_cm3": 5.753, "youngs_modulus_gpa": 104.079, "mean_coordination": 5.368, "mean_bond_length_angstrom": 2.036, "formation_energy_ev_per_atom": -1.957, "bulk_modulus_gpa": 102.355, "shear_modulus_gpa": 39.112, "failures": [], "structure_from_the_learned_potential": {"cubic_cell_side_angstrom": 10.84, "positions_angstrom": {"Mg": [[9.747, 1.298, 3.701], [4.439, 9.26, 5.94], [1.955, 0.082, 4.422], [4.908, 5.122, 9.848], [9.863, 6.552, 1.509], [0.111, 7.046, 4.968], [0.8, 2.116, 6.007], [6.287, 0.172, 1.493], [4.323, 3.049, 1.246]], "O": [[2.758, 5.925, 3.553], [7.581, 7.03, 8.48], [6.087, 0.961, 3.289], [7.443, 1.969, 5.531], [2.628, 1.583, 5.504], [6.043, 7.774, 10.524], [5.568, 6.477, 2.86], [2.354, 5.266, 9.075], [8.66, 10.403, 3.771], [7.963, 9.833, 0.924], [2.36, 0.392, 2.489], [5.933, 3.668, 2.126], [10.486, 8.619, 0.699], [5.073, 6.297, 5.758], [9.057, 9.45, 9.161], [0.196, 3.142, 2.609], [7.665, 7.034, 5.602], [9.0, 6.63, 10.597], [6.718, 0.039, 9.146], [8.008, 10.247, 6.309], [0.889, 2.69, 7.849], [8.777, 2.044, 7.802], [9.598, 4.528, 7.921], [4.265, 3.264, 10.103], [10.124, 0.826, 10.109], [1.782, 6.678, 6.26], [0.236, 8.524, 3.569], [10.775, 5.654, 3.586], [3.461, 3.858, 7.217], [8.58, 7.719, 2.634], [6.977, 1.747, 0.229], [3.415, 8.059, 10.407], [3.825, 5.75, 0.599], [5.903, 8.477, 7.263], [2.817, 8.309, 1.897], [10.47, 8.318, 6.34], [1.149, 2.769, 10.462], [8.613, 5.016, 1.918], [0.844, 5.858, 0.998], [4.921, 3.432, 4.841], [7.762, 4.467, 4.656], [6.745, 4.708, 10.338], [1.747, 10.738, 10.741], [5.356, 0.311, 6.097], [10.07, 3.204, 5.229], [4.33, 10.273, 9.799], [3.46, 1.486, 8.364], [9.154, 3.675, 10.399], [0.973, 7.863, 9.198], [8.35, 2.511, 2.813], [5.911, 8.938, 4.422], [4.839, 6.403, 8.327], [3.359, 8.983, 7.649], [7.02, 4.88, 7.326], [4.505, 1.101, 0.814], [5.138, 9.404, 1.643], [2.605, 9.215, 5.161], [5.848, 2.27, 7.873], [2.588, 3.17, 1.941], [0.127, 0.562, 5.049], [0.907, 10.239, 8.03], [10.458, 0.536, 2.032]], "Sn": [[1.552, 4.754, 2.527], [8.483, 3.62, 6.455], [7.608, 3.549, 0.945], [1.174, 1.651, 1.374], [6.56, 2.869, 3.86], [9.759, 9.472, 2.34], [2.021, 6.63, 10.458], [7.182, 0.826, 7.393], [1.451, 8.442, 7.129], [8.339, 5.291, 9.272], [7.023, 7.433, 3.752], [0.095, 9.692, 9.852], [3.356, 10.184, 1.049], [2.522, 3.253, 8.947], [4.789, 8.432, 8.993], [4.26, 2.188, 6.408], [10.272, 2.58, 9.17], [9.455, 4.154, 3.498], [7.983, 8.297, 10.318], [4.607, 7.458, 1.332], [6.874, 10.653, 4.679], [5.184, 1.391, 9.701]], "W": [[6.435, 6.654, 6.939]], "Zn": [[9.896, 10.003, 5.768], [8.294, 0.395, 10.352], [3.182, 5.761, 7.161], [2.646, 10.663, 8.739], [4.405, 5.258, 4.226], [2.189, 8.076, 3.65]]}}, "structure_relaxed_by_dft": {"cubic_cell_side_angstrom": 10.828, "positions_angstrom": {"Mg": [[9.745, 1.306, 3.688], [4.433, 9.243, 5.914], [1.99, 0.099, 4.419], [4.895, 5.12, 9.83], [9.85, 6.546, 1.505], [0.108, 7.028, 4.966], [0.807, 2.125, 5.995], [6.275, 0.167, 1.503], [4.308, 3.041, 1.254]], "O": [[2.745, 5.913, 3.552], [7.574, 7.04, 8.47], [6.072, 0.948, 3.303], [7.427, 1.978, 5.543], [2.641, 1.592, 5.514], [6.042, 7.769, 10.519], [5.553, 6.457, 2.849], [2.338, 5.265, 9.068], [8.662, 10.396, 3.782], [7.944, 9.833, 0.929], [2.353, 0.382, 2.484], [5.916, 3.662, 2.131], [10.461, 8.614, 0.684], [5.096, 6.279, 5.729], [9.046, 9.445, 9.143], [0.178, 3.132, 2.603], [7.682, 7.022, 5.596], [9.0, 6.618, 10.575], [6.707, 0.019, 9.146], [8.014, 10.232, 6.31], [0.894, 2.688, 7.839], [8.77, 2.042, 7.802], [9.597, 4.533, 7.907], [4.261, 3.264, 10.103], [10.115, 0.834, 10.09], [1.777, 6.665, 6.247], [0.221, 8.481, 3.551], [10.755, 5.647, 3.58], [3.485, 3.863, 7.228], [8.547, 7.717, 2.601], [6.96, 1.758, 0.227], [3.418, 8.046, 10.382], [3.81, 5.735, 0.599], [5.905, 8.476, 7.244], [2.797, 8.283, 1.87], [10.456, 8.305, 6.333], [1.148, 2.77, 10.45], [8.588, 5.022, 1.921], [0.832, 5.837, 0.992], [4.92, 3.423, 4.85], [7.744, 4.477, 4.65], [6.727, 4.724, 10.329], [1.739, 10.735, 10.728], [5.356, 0.298, 6.106], [10.045, 3.191, 5.23], [4.319, 10.263, 9.792], [3.467, 1.488, 8.363], [9.136, 3.675, 10.388], [0.979, 7.864, 9.187], [8.331, 2.509, 2.812], [5.912, 8.906, 4.417], [4.838, 6.408, 8.312], [3.362, 8.973, 7.627], [7.022, 4.879, 7.349], [4.498, 1.094, 0.822], [5.124, 9.387, 1.664], [2.604, 9.201, 5.142], [5.864, 2.266, 7.88], [2.575, 3.152, 1.949], [0.151, 0.569, 5.021], [0.901, 10.236, 8.008], [10.436, 0.533, 2.019]], "Sn": [[1.541, 4.742, 2.523], [8.46, 3.614, 6.452], [7.588, 3.561, 0.942], [1.166, 1.638, 1.364], [6.548, 2.857, 3.859], [9.744, 9.461, 2.338], [2.012, 6.63, 10.453], [7.187, 0.812, 7.4], [1.447, 8.429, 7.124], [8.319, 5.288, 9.25], [7.017, 7.389, 3.747], [0.095, 9.693, 9.83], [3.348, 10.162, 1.041], [2.521, 3.253, 8.941], [4.792, 8.437, 8.978], [4.277, 2.189, 6.419], [10.263, 2.59, 9.16], [9.434, 4.152, 3.497], [7.985, 8.294, 10.313], [4.606, 7.443, 1.322], [6.871, 10.623, 4.685], [5.182, 1.391, 9.7]], "W": [[6.436, 6.663, 6.931]], "Zn": [[9.899, 9.988, 5.729], [8.285, 0.41, 10.356], [3.171, 5.756, 7.156], [2.645, 10.654, 8.708], [4.396, 5.24, 4.215], [2.181, 8.065, 3.635]]}}, "run_times": ["melt and quench on the learned potential PET-MAD-S 1.6, 6 runs (99 to 101 atoms): 2,623 to 4,063 s each on 16 vCPUs (AMD EPYC, Intel Xeon).", "r²SCAN+rVV10 relaxation in VASP, 6 runs (99 to 101 atoms): 563 to 2,905 s each on 16 vCPUs (AMD EPYC, Intel Xeon).", "r²SCAN response to a field in VASP, 4 runs (99 to 101 atoms): 1,202 to 4,353 s each on 16 vCPUs (AMD EPYC, Intel Xeon).", "r²SCAN+rVV10 force constants in VASP, 4 runs (99 to 101 atoms): 1,181 to 1,448 s each on 16 vCPUs (AMD EPYC, Intel Xeon).", "r²SCAN+rVV10 elastic constants in VASP, 6 runs (99 to 101 atoms): 1,947 to 3,152 s each on 16 vCPUs (AMD EPYC, Intel Xeon).", "HSE06 levels in VASP, 4 runs (99 to 101 atoms): 204 to 375 s each on 16 vCPUs (AMD EPYC, Intel Xeon).", "r²SCAN optical spectrum in VASP, 4 runs (99 to 101 atoms): 1,204 to 2,217 s each on 16 vCPUs (AMD EPYC, Intel Xeon)."]}